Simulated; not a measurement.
{"formula": "Nb3Fe8Al", "space_group": "R3m", "property": "relaxed structure and formation energy", "method": {"name": "r²SCAN", "program": "dft", "known_error": "On magnetic metals in our tests, it missed measured formation enthalpies by 0.08 eV per atom and volumes by 2% on average. Its competing phases and elements may have used any of our builds. Put on one zero, their energies agreed within 0.13 meV per atom in nine of ten, but about one magnetic run in fifty ended in another state."}, "notes": ["A learned potential took the relaxation's first steps, and DFT finished it. No distortion of lower symmetry was looked for, except any that an order of spins or orbitals brings, so the crystal may be unstable against one.", "The hull is built from a list of measured and predicted phases of these elements, in the same method. Most of those were relaxed by a learned potential and then loosely by DFT, which in a few left the potential's cell as it was.", "In our tests the cohesive energies of 22 transition metals missed by 0.4 eV per atom on average, and a compound carries its elements' errors in proportion.", "The states at the Fermi level are averaged over about 0.1 eV.", "A label such as Nb1 counts that element's sites, in the structure's order.", "The formation energy is relative to bcc Nb, ferromagnetic bcc Fe and fcc Al.", "r²SCAN puts the magnetic metals Cr, Fe and Co too low in energy beside many of their compounds, so one that has been made can seem unstable, most of all where that element is among its competing phases. In our tests, the formation energies of CoSb, Co₂P, Zr₂Co, HfCo₂, FeGe, FeSi and Cr₃Si lay about 0.1 to 0.2 eV per atom above measured ones, but those of Pt's alloys with Cr or Fe (CrPt₃, FePt, FePt₃ and Fe₃Pt) lay about as far below.", "r²SCAN can give a metal moments that are too large, or that the real one lacks, and can choose the wrong order."], "structure": {"cell": {"a": 4.831, "c": 23.722}, "sites": [["Nb", "3a", 0, 0, 0], ["Nb", "3a", 0, 0, 0.1268], ["Nb", "3a", 0, 0, 0.5043], ["Fe", "3a", 0, 0, 0.3144], ["Fe", "3a", 0, 0, 0.8145], ["Fe", "9b", 0.167, 0.833, 0.3972], ["Fe", "9b", 0.1671, 0.8329, 0.8984], ["Al", "3a", 0, 0, 0.6277]], "relaxed_in": "r²SCAN", "before_relaxation": {"source": "a calculated one from the Alexandria database", "space_group": "R3m", "cell": {"a": 4.809, "c": 23.461}, "sites": [["Nb", "3a", 0, 0, 0], ["Nb", "3a", 0, 0, 0.1265], ["Nb", "3a", 0, 0, 0.5049], ["Fe", "3a", 0, 0, 0.3144], ["Fe", "3a", 0, 0, 0.8143], ["Fe", "9b", 0.1668, 0.8332, 0.3976], ["Fe", "9b", 0.1666, 0.8334, 0.8981], ["Al", "3a", 0, 0, 0.6286]]}}, "values": {"formation_energy_eV_per_atom": -0.082, "energy_above_hull_meV_per_atom": 29, "cohesive_energy_eV_per_atom": 5.1, "band_gap_eV": 0.0, "states_at_fermi_level_per_eV_per_atom": 0.74, "unenhanced_sommerfeld_coefficient_mJ_per_K2_per_mol_of_atoms": 1.74, "density_g_per_cm3": 7.82, "volume_Å3_per_atom": 13.32, "magnetic_order": "ferrimagnetic", "kind_of_order_is_decided_in_this_method": true, "net_moment_μB_per_formula_unit": 15.92, "dimensions_of_bonding": 3, "is_polar": true, "nearest_neighbours_Å": {"Fe–Fe": 2.4, "Nb–Fe": 2.79, "Fe–Al": 2.81}, "neighbours": {"Nb1": "12 Fe (3 at 2.79, 3 at 2.83 and 6 at 2.85 Å), 3 Al at 2.94 Å and 1 Nb at 3.01 Å", "Nb2": "12 Fe (3 at 2.83, 6 at 2.84 and 3 at 2.85 Å) and 4 Nb (3 at 2.98 and 1 at 3.01 Å)", "Nb3": "12 Fe (6 at 2.81, 3 at 2.84 and 3 at 2.90 Å), 1 Al at 2.93 Å and 3 Nb at 2.98 Å", "Fe1": "6 Fe (3 at 2.40 and 3 at 2.41 Å), 3 Nb at 2.83 Å and 3 Al at 2.83 Å [icosahedron]", "Fe2": "6 Fe at 2.43 Å and 6 Nb (3 at 2.83 and 3 at 2.84 Å) [icosahedron]", "Fe3": "6 Fe (3 at 2.41, 2 at 2.42 and 1 at 2.43 Å), 1 Al at 2.81 Å and 5 Nb (2 at 2.84, 2 at 2.85 and 1 at 2.90 Å) [icosahedron]", "Fe4": "6 Fe at 2.40 to 2.43 Å, 4 Nb (1 at 2.79, 2 at 2.81 and 1 at 2.85 Å) and 2 Al at 2.84 Å [icosahedron]", "Al": "12 Fe (3 at 2.81, 3 at 2.83 and 6 at 2.84 Å) and 4 Nb (1 at 2.93 and 3 at 2.94 Å)"}, "lowest_mixture_of_other_formulas": [{"formula": "NbFe5", "space_group": "F-43m", "share_of_atoms": 0.5, "formation_energy_eV_per_atom": -0.019, "structure_is_from": "Alexandria"}, {"formula": "Nb2Fe3Al", "space_group": "P6_3/mmc", "share_of_atoms": 0.5, "formation_energy_eV_per_atom": -0.202, "structure_is_from": "Alexandria"}], "energy_above_that_mixture_meV_per_atom": 29}, "notes_on_the_results": {"notes": ["Another structure of this formula, one from the Materials Project in space group P3m1, lies 13 meV per atom above the crystal."]}, "run_times": {"relaxation_and_ground_state": ["The learned potential PET-OMat, first guess at the structure, which DFT may not use (12 atoms): 7 s on 4 vCPUs (AMD EPYC).", "r²SCAN single point, 3 runs (12 atoms, spin-polarised): from 74 s (64 k-points) to 2.4 min (242 k-points, light settings) on 4 vCPUs (Intel Xeon), summing to 5.5 min.", "r²SCAN relaxation, 5 runs (spin-polarised): from 18 s (12 atoms, 256 k-points, 6 steps) to 60 s (24 atoms, 128 k-points, 8 steps) on 16 vCPUs (AMD EPYC), summing to 2.7 min.", "r²SCAN single point, 15 runs (12 atoms, light settings): from 16 s (242 k-points, spin-polarised) to 93 s (196 k-points, spin-polarised) on 4 vCPUs, summing to 9.4 min.", "r²SCAN single point, 16 runs (spin-polarised): from 14 s (24 atoms, 121 k-points, light settings) to 69 s (24 atoms, 128 k-points, light settings) on 16 vCPUs, summing to 6.2 min.", "r²SCAN single point with band energies (12 atoms, 784 k-points, bands at 154 k-points, spin-polarised): 63 s on 16 vCPUs (Intel Xeon).", "Together these used 3.7 vCPU-hours."]}}